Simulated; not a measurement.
{"series": "on several surfaces: SiH₃(NEt₂) binds at X–H and loses NEt₂ as HNEt₂", "what_changes": "the surface", "about": "These values are gathered from the members' own records, and the series may have further members that aren't given here. A pair of members is compared in the methods that have both. The methods disagree on it if two put it in opposite orders, each by more than any stated margin, and it's otherwise too close to tell if one is within that margin. Signs are counted likewise. A percentage is null where the mean size is within the margin. Agreement between methods doesn't show that they're right.", "quantities": [{"quantity": "the barrier from the lowest earlier minimum on the surface to the saddle, in eV", "methods_and_checks": [{"for": ["Si(100)-(2×1), with one H on each dimer atom"], "about": "Plane-wave PAW DFT on slabs in VASP 6.6.1, with no zero-point terms. A learned potential proposed the structures, r²SCAN+rVV10 converged them, and any other method is a single point on those. This sort of step hasn't been checked against measurements. Where 17 of our saddles' energies from the gas were set against experiments, mostly for small molecules on silicon and metals, r²SCAN+rVV10 was off by 0.38 eV on average (70% of their mean size), and too low in 16. On the same structures the error was 0.30 eV (55%) in rev-vdW-DF2, 0.28 eV (51%) in RPBE. These checks, and any counts of repeated searches, are from calculations in our DFT code, another code. On our DFT code's structures for 81 cases, VASP's barriers and energies differed from that code's by a mean 0.016 eV in r²SCAN+rVV10 (1.4% of their mean size), by 0.009 eV or less in HSE06-D3(BJ) and RPBE (under 1%), and by 0.031 eV in rev-vdW-DF2 (3%). In the 38 quickest of 64 cases that were repeated whole, r²SCAN+rVV10's values differed by a median 0.013 eV (1%). But three of those searches ended with another path or site, and had values up to fourfold, or 1.5 eV, apart. RPBE has no dispersion term, so can put a state that dispersion binds, as it does a large adsorbed molecule, far too high. The methods' agreement is therefore also counted without it. A value “on a cluster” is a hybrid's on the slab, corrected to the named method on a cluster that is cut from it, and so isn't independent of that hybrid's."}, {"for": ["hydroxylated α-Al₂O₃(0001), with 15.3 bridging OH per nm²"], "about": "Plane-wave PAW DFT on slabs in VASP 6.6.1, with no zero-point terms. A learned potential proposed the structures, r²SCAN+rVV10 converged them, and any other method is a single point on those. This sort of step missed our check against measurements. Against 4 measured apparent activation energies, of silanes with silica's OH and of water with Al–CH₃, with zero-point terms added, r²SCAN+rVV10 was off by 0.27 eV on average (31% of their mean size), and too low in 2. On the same structures the error was 0.26 eV (30%) in HSE06-D3(BJ), 0.28 eV (33%) in rev-vdW-DF2, 0.48 eV (56%) in RPBE. Of 5 differences over 0.3 eV between those cases, r²SCAN+rVV10 had the right sign in 3, and was off by 0.45 eV (55%) on average. One reference was measured in supercritical CO₂, and one is our slope through two measured rates. No barrier of a metal precursor, or on a nitride, was checked. As a rough test of energies, one molecule's ligand exchanges in r²SCAN+rVV10 released this share of a whole cycle's measured heat, which includes the film's condensation: 72% for Al₂O₃. These checks, and any counts of repeated searches, are from calculations in our DFT code, another code. On our DFT code's structures for 81 cases, VASP's barriers and energies differed from that code's by a mean 0.016 eV in r²SCAN+rVV10 (1.4% of their mean size), by 0.009 eV or less in HSE06-D3(BJ) and RPBE (under 1%), and by 0.031 eV in rev-vdW-DF2 (3%). In the 38 quickest of 64 cases that were repeated whole, r²SCAN+rVV10's values differed by a median 0.013 eV (1%). But three of those searches ended with another path or site, and had values up to fourfold, or 1.5 eV, apart. RPBE has no dispersion term, so can put a state that dispersion binds, as it does a large adsorbed molecule, far too high. The methods' agreement is therefore also counted without it."}, {"for": ["α-cristobalite SiO₂(101) with 4.9 single silanols per nm²", "β-Si₃N₄(0001) with 6.0 NH₂ and 6.0 NH per nm²"], "about": "Plane-wave PAW DFT on slabs in VASP 6.6.1, with no zero-point terms. A learned potential proposed the structures, r²SCAN+rVV10 converged them, and any other method is a single point on those. This sort of step missed our check against measurements. Against 4 measured apparent activation energies, of silanes with silica's OH and of water with Al–CH₃, with zero-point terms added, r²SCAN+rVV10 was off by 0.27 eV on average (31% of their mean size), and too low in 2. On the same structures the error was 0.26 eV (30%) in HSE06-D3(BJ), 0.28 eV (33%) in rev-vdW-DF2, 0.48 eV (56%) in RPBE. Of 5 differences over 0.3 eV between those cases, r²SCAN+rVV10 had the right sign in 3, and was off by 0.45 eV (55%) on average. One reference was measured in supercritical CO₂, and one is our slope through two measured rates. No barrier of a metal precursor, or on a nitride, was checked. As a rough test of energies, one molecule's ligand exchanges in r²SCAN+rVV10 released this share of a whole cycle's measured heat, which includes the film's condensation: 72% for Al₂O₃. These checks, and any counts of repeated searches, are from calculations in our DFT code, another code. On our DFT code's structures for 81 cases, VASP's barriers and energies differed from that code's by a mean 0.016 eV in r²SCAN+rVV10 (1.4% of their mean size), by 0.009 eV or less in HSE06-D3(BJ) and RPBE (under 1%), and by 0.031 eV in rev-vdW-DF2 (3%). In the 38 quickest of 64 cases that were repeated whole, r²SCAN+rVV10's values differed by a median 0.013 eV (1%). But three of those searches ended with another path or site, and had values up to fourfold, or 1.5 eV, apart. RPBE has no dispersion term, so can put a state that dispersion binds, as it does a large adsorbed molecule, far too high. The methods' agreement is therefore also counted without it. A value “on a cluster” is a hybrid's on the slab, corrected to the named method on a cluster that is cut from it, and so isn't independent of that hybrid's."}], "members": [{"member": "Si(100)-(2×1), with one H on each dimer atom", "note": "Its own record lists a doubt. Its saddle is very loose, or another motion's.", "r²SCAN+rVV10": 0.87, "CCSD(T) on a cluster": 1.0, "HSE06-D3(BJ)": 0.79, "rev-vdW-DF2": 0.8, "RPBE": 0.84, "ωB97M-V on a cluster": 1.0}, {"member": "hydroxylated α-Al₂O₃(0001), with 15.3 bridging OH per nm²", "note": "Its own record lists a doubt.", "r²SCAN+rVV10": 0.94, "HSE06-D3(BJ)": 0.9, "rev-vdW-DF2": 0.87, "RPBE": 1.22}, {"member": "α-cristobalite SiO₂(101) with 4.9 single silanols per nm²", "r²SCAN+rVV10": 0.27, "CCSD(T) on a cluster": 0.29, "HSE06-D3(BJ)": 0.31, "rev-vdW-DF2": 0.24, "RPBE": 0.45, "ωB97M-V on a cluster": 0.26}, {"member": "β-Si₃N₄(0001) with 6.0 NH₂ and 6.0 NH per nm²", "r²SCAN+rVV10": 1.24, "CCSD(T) on a cluster": 1.37, "HSE06-D3(BJ)": 1.23, "rev-vdW-DF2": 1.2, "RPBE": 1.54, "ωB97M-V on a cluster": 1.36}], "agreement": {"margin": 0.03, "all methods but CCSD(T) on a cluster and RPBE and ωB97M-V on a cluster": {"on_each_member's_sign": {"agree": 4, "disagree": 0}, "on_each_pair's_order": {"agree": 6, "disagree": 0}}, "all methods": {"on_each_member's_sign": {"agree": 4, "disagree": 0}, "on_each_pair's_order": {"agree": 6, "disagree": 0}}, "HSE06-D3(BJ) against r²SCAN+rVV10": {"on_each_member's_sign": {"agree": 4, "disagree": 0}, "on_each_pair's_order": {"agree": 6, "disagree": 0}, "mean_difference": -0.0225, "mean_absolute_difference_as_percent_of_the_mean_size": 5.1, "mean_absolute_difference_in_changes_between_members_as_percent_of_their_mean_size": 13.1}, "rev-vdW-DF2 against r²SCAN+rVV10": {"on_each_member's_sign": {"agree": 4, "disagree": 0}, "on_each_pair's_order": {"agree": 6, "disagree": 0}, "mean_difference": -0.0525, "mean_absolute_difference_as_percent_of_the_mean_size": 6.3, "mean_absolute_difference_in_changes_between_members_as_percent_of_their_mean_size": 5.0}, "RPBE against r²SCAN+rVV10": {"on_each_member's_sign": {"agree": 4, "disagree": 0}, "on_each_pair's_order": {"agree": 6, "disagree": 0}, "mean_difference": 0.182, "mean_absolute_difference_as_percent_of_the_mean_size": 23.8, "mean_absolute_difference_in_changes_between_members_as_percent_of_their_mean_size": 36.6}, "CCSD(T) on a cluster against r²SCAN+rVV10": {"on_each_member's_sign": {"agree": 3, "disagree": 0}, "on_each_pair's_order": {"agree": 3, "disagree": 0}, "mean_difference": 0.0933, "mean_absolute_difference_as_percent_of_the_mean_size": 11.8, "mean_absolute_difference_in_changes_between_members_as_percent_of_their_mean_size": 11.3}, "ωB97M-V on a cluster against r²SCAN+rVV10": {"on_each_member's_sign": {"agree": 3, "disagree": 0}, "on_each_pair's_order": {"agree": 3, "disagree": 0}, "mean_difference": 0.08, "mean_absolute_difference_as_percent_of_the_mean_size": 10.9, "mean_absolute_difference_in_changes_between_members_as_percent_of_their_mean_size": 14.4}}}, {"quantity": "the largest rise on the whole way from the reactants to the products, any desorption included, in eV", "methods_and_checks": [{"for": ["Si(100)-(2×1), with one H on each dimer atom"], "about": "Plane-wave PAW DFT on slabs in VASP 6.6.1, with no zero-point terms. A learned potential proposed the structures, r²SCAN+rVV10 converged them, and any other method is a single point on those. This sort of step hasn't been checked against measurements. Where 17 of our saddles' energies from the gas were set against experiments, mostly for small molecules on silicon and metals, r²SCAN+rVV10 was off by 0.38 eV on average (70% of their mean size), and too low in 16. On the same structures the error was 0.30 eV (55%) in rev-vdW-DF2, 0.28 eV (51%) in RPBE. These checks, and any counts of repeated searches, are from calculations in our DFT code, another code. On our DFT code's structures for 81 cases, VASP's barriers and energies differed from that code's by a mean 0.016 eV in r²SCAN+rVV10 (1.4% of their mean size), by 0.009 eV or less in HSE06-D3(BJ) and RPBE (under 1%), and by 0.031 eV in rev-vdW-DF2 (3%). In the 38 quickest of 64 cases that were repeated whole, r²SCAN+rVV10's values differed by a median 0.013 eV (1%). But three of those searches ended with another path or site, and had values up to fourfold, or 1.5 eV, apart. RPBE has no dispersion term, so can put a state that dispersion binds, as it does a large adsorbed molecule, far too high. The methods' agreement is therefore also counted without it. A value “on a cluster” is a hybrid's on the slab, corrected to the named method on a cluster that is cut from it, and so isn't independent of that hybrid's."}, {"for": ["hydroxylated α-Al₂O₃(0001), with 15.3 bridging OH per nm²"], "about": "Plane-wave PAW DFT on slabs in VASP 6.6.1, with no zero-point terms. A learned potential proposed the structures, r²SCAN+rVV10 converged them, and any other method is a single point on those. This sort of step missed our check against measurements. Against 4 measured apparent activation energies, of silanes with silica's OH and of water with Al–CH₃, with zero-point terms added, r²SCAN+rVV10 was off by 0.27 eV on average (31% of their mean size), and too low in 2. On the same structures the error was 0.26 eV (30%) in HSE06-D3(BJ), 0.28 eV (33%) in rev-vdW-DF2, 0.48 eV (56%) in RPBE. Of 5 differences over 0.3 eV between those cases, r²SCAN+rVV10 had the right sign in 3, and was off by 0.45 eV (55%) on average. One reference was measured in supercritical CO₂, and one is our slope through two measured rates. No barrier of a metal precursor, or on a nitride, was checked. As a rough test of energies, one molecule's ligand exchanges in r²SCAN+rVV10 released this share of a whole cycle's measured heat, which includes the film's condensation: 72% for Al₂O₃. These checks, and any counts of repeated searches, are from calculations in our DFT code, another code. On our DFT code's structures for 81 cases, VASP's barriers and energies differed from that code's by a mean 0.016 eV in r²SCAN+rVV10 (1.4% of their mean size), by 0.009 eV or less in HSE06-D3(BJ) and RPBE (under 1%), and by 0.031 eV in rev-vdW-DF2 (3%). In the 38 quickest of 64 cases that were repeated whole, r²SCAN+rVV10's values differed by a median 0.013 eV (1%). But three of those searches ended with another path or site, and had values up to fourfold, or 1.5 eV, apart. RPBE has no dispersion term, so can put a state that dispersion binds, as it does a large adsorbed molecule, far too high. The methods' agreement is therefore also counted without it."}, {"for": ["α-cristobalite SiO₂(101) with 4.9 single silanols per nm²", "β-Si₃N₄(0001) with 6.0 NH₂ and 6.0 NH per nm²"], "about": "Plane-wave PAW DFT on slabs in VASP 6.6.1, with no zero-point terms. A learned potential proposed the structures, r²SCAN+rVV10 converged them, and any other method is a single point on those. This sort of step missed our check against measurements. Against 4 measured apparent activation energies, of silanes with silica's OH and of water with Al–CH₃, with zero-point terms added, r²SCAN+rVV10 was off by 0.27 eV on average (31% of their mean size), and too low in 2. On the same structures the error was 0.26 eV (30%) in HSE06-D3(BJ), 0.28 eV (33%) in rev-vdW-DF2, 0.48 eV (56%) in RPBE. Of 5 differences over 0.3 eV between those cases, r²SCAN+rVV10 had the right sign in 3, and was off by 0.45 eV (55%) on average. One reference was measured in supercritical CO₂, and one is our slope through two measured rates. No barrier of a metal precursor, or on a nitride, was checked. As a rough test of energies, one molecule's ligand exchanges in r²SCAN+rVV10 released this share of a whole cycle's measured heat, which includes the film's condensation: 72% for Al₂O₃. These checks, and any counts of repeated searches, are from calculations in our DFT code, another code. On our DFT code's structures for 81 cases, VASP's barriers and energies differed from that code's by a mean 0.016 eV in r²SCAN+rVV10 (1.4% of their mean size), by 0.009 eV or less in HSE06-D3(BJ) and RPBE (under 1%), and by 0.031 eV in rev-vdW-DF2 (3%). In the 38 quickest of 64 cases that were repeated whole, r²SCAN+rVV10's values differed by a median 0.013 eV (1%). But three of those searches ended with another path or site, and had values up to fourfold, or 1.5 eV, apart. RPBE has no dispersion term, so can put a state that dispersion binds, as it does a large adsorbed molecule, far too high. The methods' agreement is therefore also counted without it. A value “on a cluster” is a hybrid's on the slab, corrected to the named method on a cluster that is cut from it, and so isn't independent of that hybrid's."}], "members": [{"member": "Si(100)-(2×1), with one H on each dimer atom", "note": "Its own record lists a doubt. Its saddle is very loose, or another motion's.", "r²SCAN+rVV10": 0.87, "CCSD(T) on a cluster": 1.0, "HSE06-D3(BJ)": 0.79, "rev-vdW-DF2": 0.8, "RPBE": 1.28, "ωB97M-V on a cluster": 1.0}, {"member": "hydroxylated α-Al₂O₃(0001), with 15.3 bridging OH per nm²", "note": "Its own record lists a doubt.", "r²SCAN+rVV10": 0.94, "HSE06-D3(BJ)": 0.9, "rev-vdW-DF2": 0.87, "RPBE": 1.54}, {"member": "α-cristobalite SiO₂(101) with 4.9 single silanols per nm²", "r²SCAN+rVV10": 0.74, "CCSD(T) on a cluster": 0.69, "HSE06-D3(BJ)": 0.72, "rev-vdW-DF2": 0.7, "RPBE": 0.46, "ωB97M-V on a cluster": 0.72}, {"member": "β-Si₃N₄(0001) with 6.0 NH₂ and 6.0 NH per nm²", "r²SCAN+rVV10": 1.24, "CCSD(T) on a cluster": 1.37, "HSE06-D3(BJ)": 1.23, "rev-vdW-DF2": 1.2, "RPBE": 1.82, "ωB97M-V on a cluster": 1.36}], "agreement": {"margin": 0.03, "all methods but CCSD(T) on a cluster and RPBE and ωB97M-V on a cluster": {"on_each_member's_sign": {"agree": 4, "disagree": 0}, "on_each_pair's_order": {"agree": 6, "disagree": 0}}, "all methods": {"on_each_member's_sign": {"agree": 4, "disagree": 0}, "on_each_pair's_order": {"agree": 6, "disagree": 0}}, "HSE06-D3(BJ) against r²SCAN+rVV10": {"on_each_member's_sign": {"agree": 4, "disagree": 0}, "on_each_pair's_order": {"agree": 6, "disagree": 0}, "mean_difference": -0.0375, "mean_absolute_difference_as_percent_of_the_mean_size": 4.0, "mean_absolute_difference_in_changes_between_members_as_percent_of_their_mean_size": 14.6}, "rev-vdW-DF2 against r²SCAN+rVV10": {"on_each_member's_sign": {"agree": 4, "disagree": 0}, "on_each_pair's_order": {"agree": 6, "disagree": 0}, "mean_difference": -0.055, "mean_absolute_difference_as_percent_of_the_mean_size": 5.8, "mean_absolute_difference_in_changes_between_members_as_percent_of_their_mean_size": 7.6}, "RPBE against r²SCAN+rVV10": {"on_each_member's_sign": {"agree": 4, "disagree": 0}, "on_each_pair's_order": {"agree": 6, "disagree": 0}, "mean_difference": 0.328, "mean_absolute_difference_as_percent_of_the_mean_size": 49.3, "mean_absolute_difference_in_changes_between_members_as_percent_of_their_mean_size": 179.0}, "CCSD(T) on a cluster against r²SCAN+rVV10": {"on_each_member's_sign": {"agree": 3, "disagree": 0}, "on_each_pair's_order": {"agree": 3, "disagree": 0}, "mean_difference": 0.07, "mean_absolute_difference_as_percent_of_the_mean_size": 10.9, "mean_absolute_difference_in_changes_between_members_as_percent_of_their_mean_size": 36.0}, "ωB97M-V on a cluster against r²SCAN+rVV10": {"on_each_member's_sign": {"agree": 3, "disagree": 0}, "on_each_pair's_order": {"agree": 3, "disagree": 0}, "mean_difference": 0.0767, "mean_absolute_difference_as_percent_of_the_mean_size": 9.5, "mean_absolute_difference_in_changes_between_members_as_percent_of_their_mean_size": 30.0}}}, {"quantity": "the saddle's energy from the gas, in eV", "methods_and_checks": [{"for": ["Si(100)-(2×1), with one H on each dimer atom"], "about": "Plane-wave PAW DFT on slabs in VASP 6.6.1, with no zero-point terms. A learned potential proposed the structures, r²SCAN+rVV10 converged them, and any other method is a single point on those. This sort of step hasn't been checked against measurements. Where 17 of our saddles' energies from the gas were set against experiments, mostly for small molecules on silicon and metals, r²SCAN+rVV10 was off by 0.38 eV on average (70% of their mean size), and too low in 16. On the same structures the error was 0.30 eV (55%) in rev-vdW-DF2, 0.28 eV (51%) in RPBE. These checks, and any counts of repeated searches, are from calculations in our DFT code, another code. On our DFT code's structures for 81 cases, VASP's barriers and energies differed from that code's by a mean 0.016 eV in r²SCAN+rVV10 (1.4% of their mean size), by 0.009 eV or less in HSE06-D3(BJ) and RPBE (under 1%), and by 0.031 eV in rev-vdW-DF2 (3%). In the 38 quickest of 64 cases that were repeated whole, r²SCAN+rVV10's values differed by a median 0.013 eV (1%). But three of those searches ended with another path or site, and had values up to fourfold, or 1.5 eV, apart. RPBE has no dispersion term, so can put a state that dispersion binds, as it does a large adsorbed molecule, far too high. The methods' agreement is therefore also counted without it. A value “on a cluster” is a hybrid's on the slab, corrected to the named method on a cluster that is cut from it, and so isn't independent of that hybrid's."}, {"for": ["hydroxylated α-Al₂O₃(0001), with 15.3 bridging OH per nm²"], "about": "Plane-wave PAW DFT on slabs in VASP 6.6.1, with no zero-point terms. A learned potential proposed the structures, r²SCAN+rVV10 converged them, and any other method is a single point on those. This sort of step missed our check against measurements. Against 4 measured apparent activation energies, of silanes with silica's OH and of water with Al–CH₃, with zero-point terms added, r²SCAN+rVV10 was off by 0.27 eV on average (31% of their mean size), and too low in 2. On the same structures the error was 0.26 eV (30%) in HSE06-D3(BJ), 0.28 eV (33%) in rev-vdW-DF2, 0.48 eV (56%) in RPBE. Of 5 differences over 0.3 eV between those cases, r²SCAN+rVV10 had the right sign in 3, and was off by 0.45 eV (55%) on average. One reference was measured in supercritical CO₂, and one is our slope through two measured rates. No barrier of a metal precursor, or on a nitride, was checked. As a rough test of energies, one molecule's ligand exchanges in r²SCAN+rVV10 released this share of a whole cycle's measured heat, which includes the film's condensation: 72% for Al₂O₃. These checks, and any counts of repeated searches, are from calculations in our DFT code, another code. On our DFT code's structures for 81 cases, VASP's barriers and energies differed from that code's by a mean 0.016 eV in r²SCAN+rVV10 (1.4% of their mean size), by 0.009 eV or less in HSE06-D3(BJ) and RPBE (under 1%), and by 0.031 eV in rev-vdW-DF2 (3%). In the 38 quickest of 64 cases that were repeated whole, r²SCAN+rVV10's values differed by a median 0.013 eV (1%). But three of those searches ended with another path or site, and had values up to fourfold, or 1.5 eV, apart. RPBE has no dispersion term, so can put a state that dispersion binds, as it does a large adsorbed molecule, far too high. The methods' agreement is therefore also counted without it."}, {"for": ["α-cristobalite SiO₂(101) with 4.9 single silanols per nm²", "β-Si₃N₄(0001) with 6.0 NH₂ and 6.0 NH per nm²"], "about": "Plane-wave PAW DFT on slabs in VASP 6.6.1, with no zero-point terms. A learned potential proposed the structures, r²SCAN+rVV10 converged them, and any other method is a single point on those. This sort of step missed our check against measurements. Against 4 measured apparent activation energies, of silanes with silica's OH and of water with Al–CH₃, with zero-point terms added, r²SCAN+rVV10 was off by 0.27 eV on average (31% of their mean size), and too low in 2. On the same structures the error was 0.26 eV (30%) in HSE06-D3(BJ), 0.28 eV (33%) in rev-vdW-DF2, 0.48 eV (56%) in RPBE. Of 5 differences over 0.3 eV between those cases, r²SCAN+rVV10 had the right sign in 3, and was off by 0.45 eV (55%) on average. One reference was measured in supercritical CO₂, and one is our slope through two measured rates. No barrier of a metal precursor, or on a nitride, was checked. As a rough test of energies, one molecule's ligand exchanges in r²SCAN+rVV10 released this share of a whole cycle's measured heat, which includes the film's condensation: 72% for Al₂O₃. These checks, and any counts of repeated searches, are from calculations in our DFT code, another code. On our DFT code's structures for 81 cases, VASP's barriers and energies differed from that code's by a mean 0.016 eV in r²SCAN+rVV10 (1.4% of their mean size), by 0.009 eV or less in HSE06-D3(BJ) and RPBE (under 1%), and by 0.031 eV in rev-vdW-DF2 (3%). In the 38 quickest of 64 cases that were repeated whole, r²SCAN+rVV10's values differed by a median 0.013 eV (1%). But three of those searches ended with another path or site, and had values up to fourfold, or 1.5 eV, apart. RPBE has no dispersion term, so can put a state that dispersion binds, as it does a large adsorbed molecule, far too high. The methods' agreement is therefore also counted without it. A value “on a cluster” is a hybrid's on the slab, corrected to the named method on a cluster that is cut from it, and so isn't independent of that hybrid's."}], "members": [{"member": "Si(100)-(2×1), with one H on each dimer atom", "note": "Its own record lists a doubt. Its saddle is very loose, or another motion's.", "r²SCAN+rVV10": 0.42, "CCSD(T) on a cluster": 0.45, "HSE06-D3(BJ)": 0.2, "rev-vdW-DF2": 0.32, "RPBE": 1.28, "ωB97M-V on a cluster": 0.43}, {"member": "hydroxylated α-Al₂O₃(0001), with 15.3 bridging OH per nm²", "note": "Its own record lists a doubt.", "r²SCAN+rVV10": 0.22, "HSE06-D3(BJ)": 0.11, "rev-vdW-DF2": 0.21, "RPBE": 1.54}, {"member": "α-cristobalite SiO₂(101) with 4.9 single silanols per nm²", "r²SCAN+rVV10": -0.56, "CCSD(T) on a cluster": -0.52, "HSE06-D3(BJ)": -0.53, "rev-vdW-DF2": -0.57, "RPBE": 0.46, "ωB97M-V on a cluster": -0.55}, {"member": "β-Si₃N₄(0001) with 6.0 NH₂ and 6.0 NH per nm²", "r²SCAN+rVV10": 0.7, "CCSD(T) on a cluster": 0.81, "HSE06-D3(BJ)": 0.64, "rev-vdW-DF2": 0.71, "RPBE": 1.82, "ωB97M-V on a cluster": 0.8}], "agreement": {"margin": 0.03, "all methods but CCSD(T) on a cluster and RPBE and ωB97M-V on a cluster": {"on_each_member's_sign": {"agree": 4, "disagree": 0}, "on_each_pair's_order": {"agree": 6, "disagree": 0}}, "all methods": {"on_each_member's_sign": {"agree": 3, "disagree": 1}, "on_each_pair's_order": {"agree": 5, "disagree": 1}}, "HSE06-D3(BJ) against r²SCAN+rVV10": {"on_each_member's_sign": {"agree": 4, "disagree": 0}, "on_each_pair's_order": {"agree": 6, "disagree": 0}, "mean_difference": -0.09, "mean_absolute_difference_as_percent_of_the_mean_size": 22.1, "mean_absolute_difference_in_changes_between_members_as_percent_of_their_mean_size": 20.1}, "rev-vdW-DF2 against r²SCAN+rVV10": {"on_each_member's_sign": {"agree": 4, "disagree": 0}, "on_each_pair's_order": {"agree": 6, "disagree": 0}, "mean_difference": -0.0275, "mean_absolute_difference_as_percent_of_the_mean_size": 6.8, "mean_absolute_difference_in_changes_between_members_as_percent_of_their_mean_size": 8.3}, "RPBE against r²SCAN+rVV10": {"on_each_member's_sign": {"agree": 3, "disagree": 1}, "on_each_pair's_order": {"agree": 5, "disagree": 1}, "mean_difference": 1.08, "mean_absolute_difference_as_percent_of_the_mean_size": 227.4, "mean_absolute_difference_in_changes_between_members_as_percent_of_their_mean_size": 37.2}, "CCSD(T) on a cluster against r²SCAN+rVV10": {"on_each_member's_sign": {"agree": 3, "disagree": 0}, "on_each_pair's_order": {"agree": 3, "disagree": 0}, "mean_difference": 0.06, "mean_absolute_difference_as_percent_of_the_mean_size": 10.7, "mean_absolute_difference_in_changes_between_members_as_percent_of_their_mean_size": 6.3}, "ωB97M-V on a cluster against r²SCAN+rVV10": {"on_each_member's_sign": {"agree": 3, "disagree": 0}, "on_each_pair's_order": {"agree": 3, "disagree": 0}, "mean_difference": 0.04, "mean_absolute_difference_as_percent_of_the_mean_size": 7.1, "mean_absolute_difference_in_changes_between_members_as_percent_of_their_mean_size": 7.1}}}, {"quantity": "the adsorption energy, in eV", "methods_and_checks": [{"for": ["Si(100)-(2×1), with one H on each dimer atom"], "about": "Plane-wave PAW DFT on slabs in VASP 6.6.1, with no zero-point terms. A learned potential proposed the structures, r²SCAN+rVV10 converged them, and any other method is a single point on those. This sort of step hasn't been checked against measurements. Where 17 of our saddles' energies from the gas were set against experiments, mostly for small molecules on silicon and metals, r²SCAN+rVV10 was off by 0.38 eV on average (70% of their mean size), and too low in 16. On the same structures the error was 0.30 eV (55%) in rev-vdW-DF2, 0.28 eV (51%) in RPBE. These checks, and any counts of repeated searches, are from calculations in our DFT code, another code. On our DFT code's structures for 81 cases, VASP's barriers and energies differed from that code's by a mean 0.016 eV in r²SCAN+rVV10 (1.4% of their mean size), by 0.009 eV or less in HSE06-D3(BJ) and RPBE (under 1%), and by 0.031 eV in rev-vdW-DF2 (3%). In the 38 quickest of 64 cases that were repeated whole, r²SCAN+rVV10's values differed by a median 0.013 eV (1%). But three of those searches ended with another path or site, and had values up to fourfold, or 1.5 eV, apart. RPBE has no dispersion term, so can put a state that dispersion binds, as it does a large adsorbed molecule, far too high. The methods' agreement is therefore also counted without it. A value “on a cluster” is a hybrid's on the slab, corrected to the named method on a cluster that is cut from it, and so isn't independent of that hybrid's."}, {"for": ["hydroxylated α-Al₂O₃(0001), with 15.3 bridging OH per nm²"], "about": "Plane-wave PAW DFT on slabs in VASP 6.6.1, with no zero-point terms. A learned potential proposed the structures, r²SCAN+rVV10 converged them, and any other method is a single point on those. This sort of step missed our check against measurements. Against 4 measured apparent activation energies, of silanes with silica's OH and of water with Al–CH₃, with zero-point terms added, r²SCAN+rVV10 was off by 0.27 eV on average (31% of their mean size), and too low in 2. On the same structures the error was 0.26 eV (30%) in HSE06-D3(BJ), 0.28 eV (33%) in rev-vdW-DF2, 0.48 eV (56%) in RPBE. Of 5 differences over 0.3 eV between those cases, r²SCAN+rVV10 had the right sign in 3, and was off by 0.45 eV (55%) on average. One reference was measured in supercritical CO₂, and one is our slope through two measured rates. No barrier of a metal precursor, or on a nitride, was checked. As a rough test of energies, one molecule's ligand exchanges in r²SCAN+rVV10 released this share of a whole cycle's measured heat, which includes the film's condensation: 72% for Al₂O₃. These checks, and any counts of repeated searches, are from calculations in our DFT code, another code. On our DFT code's structures for 81 cases, VASP's barriers and energies differed from that code's by a mean 0.016 eV in r²SCAN+rVV10 (1.4% of their mean size), by 0.009 eV or less in HSE06-D3(BJ) and RPBE (under 1%), and by 0.031 eV in rev-vdW-DF2 (3%). In the 38 quickest of 64 cases that were repeated whole, r²SCAN+rVV10's values differed by a median 0.013 eV (1%). But three of those searches ended with another path or site, and had values up to fourfold, or 1.5 eV, apart. RPBE has no dispersion term, so can put a state that dispersion binds, as it does a large adsorbed molecule, far too high. The methods' agreement is therefore also counted without it."}, {"for": ["α-cristobalite SiO₂(101) with 4.9 single silanols per nm²", "β-Si₃N₄(0001) with 6.0 NH₂ and 6.0 NH per nm²"], "about": "Plane-wave PAW DFT on slabs in VASP 6.6.1, with no zero-point terms. A learned potential proposed the structures, r²SCAN+rVV10 converged them, and any other method is a single point on those. This sort of step missed our check against measurements. Against 4 measured apparent activation energies, of silanes with silica's OH and of water with Al–CH₃, with zero-point terms added, r²SCAN+rVV10 was off by 0.27 eV on average (31% of their mean size), and too low in 2. On the same structures the error was 0.26 eV (30%) in HSE06-D3(BJ), 0.28 eV (33%) in rev-vdW-DF2, 0.48 eV (56%) in RPBE. Of 5 differences over 0.3 eV between those cases, r²SCAN+rVV10 had the right sign in 3, and was off by 0.45 eV (55%) on average. One reference was measured in supercritical CO₂, and one is our slope through two measured rates. No barrier of a metal precursor, or on a nitride, was checked. As a rough test of energies, one molecule's ligand exchanges in r²SCAN+rVV10 released this share of a whole cycle's measured heat, which includes the film's condensation: 72% for Al₂O₃. These checks, and any counts of repeated searches, are from calculations in our DFT code, another code. On our DFT code's structures for 81 cases, VASP's barriers and energies differed from that code's by a mean 0.016 eV in r²SCAN+rVV10 (1.4% of their mean size), by 0.009 eV or less in HSE06-D3(BJ) and RPBE (under 1%), and by 0.031 eV in rev-vdW-DF2 (3%). In the 38 quickest of 64 cases that were repeated whole, r²SCAN+rVV10's values differed by a median 0.013 eV (1%). But three of those searches ended with another path or site, and had values up to fourfold, or 1.5 eV, apart. RPBE has no dispersion term, so can put a state that dispersion binds, as it does a large adsorbed molecule, far too high. The methods' agreement is therefore also counted without it. A value “on a cluster” is a hybrid's on the slab, corrected to the named method on a cluster that is cut from it, and so isn't independent of that hybrid's."}], "members": [{"member": "Si(100)-(2×1), with one H on each dimer atom", "note": "Its own record lists a doubt.", "r²SCAN+rVV10": -0.46, "CCSD(T) on a cluster": -0.55, "HSE06-D3(BJ)": -0.59, "rev-vdW-DF2": -0.48, "RPBE": 0.44, "ωB97M-V on a cluster": -0.57}, {"member": "hydroxylated α-Al₂O₃(0001), with 15.3 bridging OH per nm²", "note": "Its own record lists a doubt.", "r²SCAN+rVV10": -0.72, "HSE06-D3(BJ)": -0.79, "rev-vdW-DF2": -0.66, "RPBE": 0.31}, {"member": "α-cristobalite SiO₂(101) with 4.9 single silanols per nm²", "r²SCAN+rVV10": -0.83, "CCSD(T) on a cluster": -0.81, "HSE06-D3(BJ)": -0.84, "rev-vdW-DF2": -0.81, "RPBE": 0.01, "ωB97M-V on a cluster": -0.81}, {"member": "β-Si₃N₄(0001) with 6.0 NH₂ and 6.0 NH per nm²", "r²SCAN+rVV10": -0.54, "CCSD(T) on a cluster": -0.56, "HSE06-D3(BJ)": -0.59, "rev-vdW-DF2": -0.48, "RPBE": 0.28, "ωB97M-V on a cluster": -0.56}], "agreement": {"margin": 0.03, "all methods but CCSD(T) on a cluster and RPBE and ωB97M-V on a cluster": {"on_each_member's_sign": {"agree": 4, "disagree": 0}, "on_each_pair's_order": {"agree": 5, "disagree": 0, "too_close_to_tell": 1}}, "all methods": {"on_each_member's_sign": {"agree": 0, "disagree": 3, "too_close_to_tell": 1}, "on_each_pair's_order": {"agree": 4, "disagree": 0, "too_close_to_tell": 2}}, "HSE06-D3(BJ) against r²SCAN+rVV10": {"on_each_member's_sign": {"agree": 4, "disagree": 0}, "on_each_pair's_order": {"agree": 5, "disagree": 0, "too_close_to_tell": 1}, "mean_difference": -0.065, "mean_absolute_difference_as_percent_of_the_mean_size": 10.2, "mean_absolute_difference_in_changes_between_members_as_percent_of_their_mean_size": 29.5}, "rev-vdW-DF2 against r²SCAN+rVV10": {"on_each_member's_sign": {"agree": 4, "disagree": 0}, "on_each_pair's_order": {"agree": 5, "disagree": 0, "too_close_to_tell": 1}, "mean_difference": 0.03, "mean_absolute_difference_as_percent_of_the_mean_size": 6.3, "mean_absolute_difference_in_changes_between_members_as_percent_of_their_mean_size": 21.7}, "RPBE against r²SCAN+rVV10": {"on_each_member's_sign": {"agree": 0, "disagree": 3, "too_close_to_tell": 1}, "on_each_pair's_order": {"agree": 5, "disagree": 0, "too_close_to_tell": 1}, "mean_difference": 0.897, "mean_absolute_difference_as_percent_of_the_mean_size": 140.8, "mean_absolute_difference_in_changes_between_members_as_percent_of_their_mean_size": 53.5}, "CCSD(T) on a cluster against r²SCAN+rVV10": {"on_each_member's_sign": {"agree": 3, "disagree": 0}, "on_each_pair's_order": {"agree": 2, "disagree": 0, "too_close_to_tell": 1}, "mean_difference": -0.03, "mean_absolute_difference_as_percent_of_the_mean_size": 7.1, "mean_absolute_difference_in_changes_between_members_as_percent_of_their_mean_size": 29.7}, "ωB97M-V on a cluster against r²SCAN+rVV10": {"on_each_member's_sign": {"agree": 3, "disagree": 0}, "on_each_pair's_order": {"agree": 2, "disagree": 0, "too_close_to_tell": 1}, "mean_difference": -0.0367, "mean_absolute_difference_as_percent_of_the_mean_size": 8.2, "mean_absolute_difference_in_changes_between_members_as_percent_of_their_mean_size": 35.1}}}, {"quantity": "the reaction energy, in eV", "methods_and_checks": [{"for": ["Si(100)-(2×1), with one H on each dimer atom"], "about": "Plane-wave PAW DFT on slabs in VASP 6.6.1, with no zero-point terms. A learned potential proposed the structures, r²SCAN+rVV10 converged them, and any other method is a single point on those. This sort of step hasn't been checked against measurements. Where 17 of our saddles' energies from the gas were set against experiments, mostly for small molecules on silicon and metals, r²SCAN+rVV10 was off by 0.38 eV on average (70% of their mean size), and too low in 16. On the same structures the error was 0.30 eV (55%) in rev-vdW-DF2, 0.28 eV (51%) in RPBE. These checks, and any counts of repeated searches, are from calculations in our DFT code, another code. On our DFT code's structures for 81 cases, VASP's barriers and energies differed from that code's by a mean 0.016 eV in r²SCAN+rVV10 (1.4% of their mean size), by 0.009 eV or less in HSE06-D3(BJ) and RPBE (under 1%), and by 0.031 eV in rev-vdW-DF2 (3%). In the 38 quickest of 64 cases that were repeated whole, r²SCAN+rVV10's values differed by a median 0.013 eV (1%). But three of those searches ended with another path or site, and had values up to fourfold, or 1.5 eV, apart. RPBE has no dispersion term, so can put a state that dispersion binds, as it does a large adsorbed molecule, far too high. The methods' agreement is therefore also counted without it. A value “on a cluster” is a hybrid's on the slab, corrected to the named method on a cluster that is cut from it, and so isn't independent of that hybrid's."}, {"for": ["hydroxylated α-Al₂O₃(0001), with 15.3 bridging OH per nm²"], "about": "Plane-wave PAW DFT on slabs in VASP 6.6.1, with no zero-point terms. A learned potential proposed the structures, r²SCAN+rVV10 converged them, and any other method is a single point on those. This sort of step missed our check against measurements. Against 4 measured apparent activation energies, of silanes with silica's OH and of water with Al–CH₃, with zero-point terms added, r²SCAN+rVV10 was off by 0.27 eV on average (31% of their mean size), and too low in 2. On the same structures the error was 0.26 eV (30%) in HSE06-D3(BJ), 0.28 eV (33%) in rev-vdW-DF2, 0.48 eV (56%) in RPBE. Of 5 differences over 0.3 eV between those cases, r²SCAN+rVV10 had the right sign in 3, and was off by 0.45 eV (55%) on average. One reference was measured in supercritical CO₂, and one is our slope through two measured rates. No barrier of a metal precursor, or on a nitride, was checked. As a rough test of energies, one molecule's ligand exchanges in r²SCAN+rVV10 released this share of a whole cycle's measured heat, which includes the film's condensation: 72% for Al₂O₃. These checks, and any counts of repeated searches, are from calculations in our DFT code, another code. On our DFT code's structures for 81 cases, VASP's barriers and energies differed from that code's by a mean 0.016 eV in r²SCAN+rVV10 (1.4% of their mean size), by 0.009 eV or less in HSE06-D3(BJ) and RPBE (under 1%), and by 0.031 eV in rev-vdW-DF2 (3%). In the 38 quickest of 64 cases that were repeated whole, r²SCAN+rVV10's values differed by a median 0.013 eV (1%). But three of those searches ended with another path or site, and had values up to fourfold, or 1.5 eV, apart. RPBE has no dispersion term, so can put a state that dispersion binds, as it does a large adsorbed molecule, far too high. The methods' agreement is therefore also counted without it."}, {"for": ["α-cristobalite SiO₂(101) with 4.9 single silanols per nm²", "β-Si₃N₄(0001) with 6.0 NH₂ and 6.0 NH per nm²"], "about": "Plane-wave PAW DFT on slabs in VASP 6.6.1, with no zero-point terms. A learned potential proposed the structures, r²SCAN+rVV10 converged them, and any other method is a single point on those. This sort of step missed our check against measurements. Against 4 measured apparent activation energies, of silanes with silica's OH and of water with Al–CH₃, with zero-point terms added, r²SCAN+rVV10 was off by 0.27 eV on average (31% of their mean size), and too low in 2. On the same structures the error was 0.26 eV (30%) in HSE06-D3(BJ), 0.28 eV (33%) in rev-vdW-DF2, 0.48 eV (56%) in RPBE. Of 5 differences over 0.3 eV between those cases, r²SCAN+rVV10 had the right sign in 3, and was off by 0.45 eV (55%) on average. One reference was measured in supercritical CO₂, and one is our slope through two measured rates. No barrier of a metal precursor, or on a nitride, was checked. As a rough test of energies, one molecule's ligand exchanges in r²SCAN+rVV10 released this share of a whole cycle's measured heat, which includes the film's condensation: 72% for Al₂O₃. These checks, and any counts of repeated searches, are from calculations in our DFT code, another code. On our DFT code's structures for 81 cases, VASP's barriers and energies differed from that code's by a mean 0.016 eV in r²SCAN+rVV10 (1.4% of their mean size), by 0.009 eV or less in HSE06-D3(BJ) and RPBE (under 1%), and by 0.031 eV in rev-vdW-DF2 (3%). In the 38 quickest of 64 cases that were repeated whole, r²SCAN+rVV10's values differed by a median 0.013 eV (1%). But three of those searches ended with another path or site, and had values up to fourfold, or 1.5 eV, apart. RPBE has no dispersion term, so can put a state that dispersion binds, as it does a large adsorbed molecule, far too high. The methods' agreement is therefore also counted without it. A value “on a cluster” is a hybrid's on the slab, corrected to the named method on a cluster that is cut from it, and so isn't independent of that hybrid's."}], "members": [{"member": "Si(100)-(2×1), with one H on each dimer atom", "note": "Its own record lists a doubt.", "r²SCAN+rVV10": 0.02, "CCSD(T) on a cluster": 0.04, "HSE06-D3(BJ)": -0.15, "rev-vdW-DF2": -0.03, "RPBE": -0.05, "ωB97M-V on a cluster": 0.05}, {"member": "hydroxylated α-Al₂O₃(0001), with 15.3 bridging OH per nm²", "note": "Its own record lists a doubt.", "r²SCAN+rVV10": -0.81, "HSE06-D3(BJ)": -0.87, "rev-vdW-DF2": -0.75, "RPBE": -0.46}, {"member": "α-cristobalite SiO₂(101) with 4.9 single silanols per nm²", "r²SCAN+rVV10": -0.72, "HSE06-D3(BJ)": -0.76, "rev-vdW-DF2": -0.66, "RPBE": -0.64}, {"member": "β-Si₃N₄(0001) with 6.0 NH₂ and 6.0 NH per nm²", "r²SCAN+rVV10": -0.39, "CCSD(T) on a cluster": -0.47, "HSE06-D3(BJ)": -0.48, "rev-vdW-DF2": -0.36, "RPBE": -0.23, "ωB97M-V on a cluster": -0.47}], "agreement": {"margin": 0.03, "all methods but CCSD(T) on a cluster and RPBE and ωB97M-V on a cluster": {"on_each_member's_sign": {"agree": 3, "disagree": 0, "too_close_to_tell": 1}, "on_each_pair's_order": {"agree": 6, "disagree": 0}}, "all methods": {"on_each_member's_sign": {"agree": 3, "disagree": 1}, "on_each_pair's_order": {"agree": 5, "disagree": 1}}, "HSE06-D3(BJ) against r²SCAN+rVV10": {"on_each_member's_sign": {"agree": 3, "disagree": 0, "too_close_to_tell": 1}, "on_each_pair's_order": {"agree": 6, "disagree": 0}, "mean_difference": -0.09, "mean_absolute_difference_as_percent_of_the_mean_size": 18.6, "mean_absolute_difference_in_changes_between_members_as_percent_of_their_mean_size": 14.9}, "rev-vdW-DF2 against r²SCAN+rVV10": {"on_each_member's_sign": {"agree": 3, "disagree": 0, "too_close_to_tell": 1}, "on_each_pair's_order": {"agree": 6, "disagree": 0}, "mean_difference": 0.025, "mean_absolute_difference_as_percent_of_the_mean_size": 10.3, "mean_absolute_difference_in_changes_between_members_as_percent_of_their_mean_size": 12.8}, "RPBE against r²SCAN+rVV10": {"on_each_member's_sign": {"agree": 3, "disagree": 0, "too_close_to_tell": 1}, "on_each_pair's_order": {"agree": 5, "disagree": 1}, "mean_difference": 0.13, "mean_absolute_difference_as_percent_of_the_mean_size": 34.0, "mean_absolute_difference_in_changes_between_members_as_percent_of_their_mean_size": 47.5}, "CCSD(T) on a cluster against r²SCAN+rVV10": {"on_each_member's_sign": {"agree": 1, "disagree": 0, "too_close_to_tell": 1}, "on_each_pair's_order": {"agree": 1, "disagree": 0}, "mean_difference": -0.03, "mean_absolute_difference_as_percent_of_the_mean_size": 24.4, "mean_absolute_difference_in_changes_between_members_as_percent_of_their_mean_size": 24.4}, "ωB97M-V on a cluster against r²SCAN+rVV10": {"on_each_member's_sign": {"agree": 1, "disagree": 0, "too_close_to_tell": 1}, "on_each_pair's_order": {"agree": 1, "disagree": 0}, "mean_difference": -0.025, "mean_absolute_difference_as_percent_of_the_mean_size": 26.8, "mean_absolute_difference_in_changes_between_members_as_percent_of_their_mean_size": 26.8}}}]}